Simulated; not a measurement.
{"formula": "NaYMnBr6", "space_group": "P-31c", "property": "magnetic ground state among collinear orders", "method": {"name": "r²SCAN+U+rVV10 (U = 1.7 eV on Mn)", "program": "dft", "known_error": "On oxides and halides with a U in our tests, it told rightly whether a magnet has a net moment or is an antiferromagnet in 158 of 184, missed measured ordered moments by 0.3 μB on average, and gave an order to 10 of 11 that really have none. Its competing phases and elements may have used any of our builds. Put on one zero, their energies agreed within 0.13 meV per atom in nine of ten, but about one magnetic run in fifty ended in another state."}, "notes": ["The moments are spins alone, and a site's is that within a sphere whose radius is about 0.4 of its atom's shortest bond.", "In our tests on five chlorides and bromides, the gap in r²SCAN with a U was up to 1.5 eV too narrow."], "caution": "Some of these results are doubtful; see the notes after them.", "structure": {"cell": {"a": 6.947, "c": 12.87}, "sites": [["Na", "2b", 0, 0, 0], ["Y", "2c", "1/3", "2/3", 0.25], ["Mn", "2d", "2/3", "1/3", 0.25], ["Br", "12i", 0.0106, 0.3575, 0.6284]], "relaxed_in": "r²SCAN+U+rVV10 (U = 1.7 eV on Mn)", "starting_structure": "a calculated one from the Alexandria database"}, "values": {"magnetic_order": "antiferromagnetic", "kind_of_order_is_decided_in_this_method": false, "net_moment_μB_per_formula_unit": 0.0, "site_moments_μB": {"Mn": [4.56, -4.56]}, "list_of_orders": [{"order": "the ground state's order (spins opposed in none of the Mn–Mn pairs at 6.95 Å and all at 7.58 Å)", "energy_meV_per_magnetic_atom": -0.4}, {"order": "spins opposed in 2/3 of the Mn–Mn pairs at 6.95 Å and 2/3 at 7.58 Å", "energy_meV_per_magnetic_atom": -0.4}, {"order": "spins opposed in 2/3 of the Mn–Mn pairs at 6.95 Å and half at 7.58 Å", "energy_meV_per_magnetic_atom": -0.3}, {"order": "spins opposed in 2/3 of the Mn–Mn pairs at 6.95 Å and 1/3 at 7.58 Å", "energy_meV_per_magnetic_atom": -0.3}, {"order": "parallel spins", "energy_meV_per_magnetic_atom": 0}]}, "ground_state": {"method": "r²SCAN+U+rVV10", "program": "dft", "energy_above_hull_meV_per_atom": 6}, "notes_on_the_results": {"notes": ["By their coarse meshes of k-points, the list's energies can be several meV off.", "The lowest orders that were compared lie within 1 meV per magnetic atom of each other, so in this method the crystal would order only below about 10 K, if at all, unless other pairs of spins couple more strongly.", "The magnetic order is undecided, since the lowest states are too close to rank with confidence. One of them has a net moment of 5.0 μB per formula unit, and the values are for another. Spins are parallel out to 6.95 Å, and opposed in all of the Mn–Mn pairs at 7.58 Å and in all at 10.28 Å. The spins form alternating (001) layers, 6.4 Å apart. With its spins parallel, the net moment is 5.00 μB per formula unit, which counts the spin outside the spheres too.", "This is the lowest state found from six collinear starts. The list's distances and energies, per Mn, are from rougher runs with fewer k-points, on the structure relaxed from parallel spins. With the full k-points, and relaxed only where that promised a gain, this state lies 0.4 meV per Mn below parallel spins. Relaxing this order promised next to no gain, so its structure is the one to which the parallel start relaxed. The gap depends on the order: in r²SCAN+U+rVV10 and on the same k-points, another state, with a net moment of 5.0 μB per formula unit, has a gap that is 0.07 eV narrower. In the rougher runs, an opposed order at −0.4 meV per Mn has a gap in r²SCAN+U+rVV10 that is 0.16 eV wider than parallel spins'. The list leaves out further states, from −0.2 up."]}}